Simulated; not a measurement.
{"what": "The passage of one Al atom through monolayer 1H-MoS₂ with no defect, at 2% biaxial tension.", "series": ["Metals through monolayer 1H-MoS₂ with no defect, at 2% biaxial tension (the metal changes)", "Al through monolayer 1H-MoS₂ with no defect, under biaxial tension (the strain changes)"], "method": "Plane-wave PAW DFT in our DFT code, with a smooth cutoff about 450 eV, Gaussian smearing of 0.01 eV, a dipole correction and a search for lower electronic states at each minimum and top. Structures, and every value that names no other method, are from r²SCAN+rVV10 on Γ alone, at its own lattice constant. The values of HSE06+rVV10, rev-vdW-DF2, RPBE are single points at those structures, and not their own minima or saddles. HSE06's rVV10 has our DFT code's own fitted damping. RPBE has no dispersion. Each value under energies includes the change that r²SCAN+rVV10 gave on a Γ-centred 3×3 k-mesh. The periodic cell is neutral, with one guest, and the sheet free-standing, with no substrate, metal film or field. Energies are static, with no zero-point or thermal terms, and with collinear spin and no spin–orbit coupling.", "search": "The learned potential PET-MAD-S 1.6 proposed the structures: it dropped the atom on up to ten spots of each face (or of one, where they're alike) and put it at 16 random places in the sheet, all within 2.5 Å of the cell's middle, and relaxed 8 ways through, of which 2 had their minima relaxed in DFT. The minima and tops given here were then relaxed in r²SCAN+rVV10, with every atom free and the cell fixed, the tops by a climbing elastic band. The atom was also dropped on any of the usual sites that those lacked in r²SCAN+rVV10 itself. The path is the lowest over all those hops, which may be joined through copies by symmetry. Hops that looked far lower than the highest weren't climbed. No path was tried on which the atom stays behind in place of one of the sheet's, so a lower route may exist.", "lab_check": "The barriers are unchecked, as we found no measured one for a metal's passage through a known opening. Against related measurements, mostly on supported sheets or bulk crystals, r²SCAN+rVV10 missed two of our marks. Taking a top under the free atom's energy plus 0.3 eV as passable, it gave 4 of 5 reported outcomes (3 of them inferred with DFT's help), but not the only one that was blocked, Au at bilayer silica. For K on graphene it gave a binding 46% (0.46 eV) stronger, and a height just over 7% lower, than those on graphite, against marks of 25% and 7%. It met our marks on 6 bond lengths in graphene's holes (1.2% off on average; 4 are EXAFS fits of N-doped carbon powders) and on adatoms' sites and magnetism (5 of 6 right, but not Co's site).", "known_errors": "The search can miss a lower path or minimum. A second one, with other random starts and twice the effort, moved 5 of 58 random cases' barriers by over 0.1 eV: one down by 0.4 eV (53%), and four up by 8 to 14%. Another learned potential led DFT to a barrier over 0.1 eV lower in 2 of 27 (by 4 to 5%), and to such a deeper minimum in 1 of 28 (by 7% of its binding). Cells about twice as large moved 10 barriers by 0.05 eV on average (1.5% of their mean, but 45% of the smallest), and their binding energies by up to 7%, though the cases that depend most on the k-mesh weren't among them. In 4 cases VASP, on the same structures, differed by up to 0.02 eV in the barrier (at most 8%) and up to 0.13 eV in the binding energy (29% of that one).", "definitions": "A minimum counts if the guest has pulled none of the sheet's atoms from its place, or else only where no other was found. A landing is the lowest such one that an atom dropped from that side relaxed into, which can lie within the sheet, or at which the proposed paths stopped at over 2.1 Å from the middle on that side, if the way from there has the same top. A barrier is the path's top over that landing, so it leaves out the energy to get away again afterwards. The binding energy is the free atom's and the empty sheet's, less that of the deepest minimum that counts, which needn't lie on the path. A height is over the sheet's middle plane, as that lies about the atom. The solid metal is fcc Al.", "empty_sheet": {"cell": "Mo27S54", "unstrained_lattice_constant_A": 3.172, "faces_are_alike": true, "widest_straight_channel_radius_to_the_nuclei_A": 1.87, "cell_moment_muB": {"r²SCAN+rVV10": 0.0, "HSE06+rVV10": 0.0, "rev-vdW-DF2": 0.0, "RPBE": 0.0}, "highest_filled_and_lowest_empty_level_from_the_upper_vacuum_eV": {"r²SCAN+rVV10": [-6.02, -4.72], "HSE06+rVV10": [-6.33, -4.63]}}, "free_atom_moment_muB": {"r²SCAN+rVV10": 1.0, "HSE06+rVV10": 1.0, "rev-vdW-DF2": 1.0, "RPBE": 1.0}, "energies": {"barrier_from_above_eV": {"r²SCAN+rVV10": 2.74, "HSE06+rVV10": 2.47, "rev-vdW-DF2": 3.09, "RPBE": 3.06}, "binding_energy_eV": {"r²SCAN+rVV10": 1.89, "HSE06+rVV10": 2.03, "rev-vdW-DF2": 1.8, "RPBE": 1.3}, "top_over_the_free_atom_eV": {"r²SCAN+rVV10": 0.85, "HSE06+rVV10": 0.44, "rev-vdW-DF2": 1.29, "RPBE": 1.76}, "deepest_minimum_over_the_solid_metal_eV": {"r²SCAN+rVV10": 1.84}, "top_over_the_solid_metal_eV": {"r²SCAN+rVV10": 4.59}}, "agreement": {"barrier_from_above": "The 4 functionals span 0.62 eV (23% of r²SCAN+rVV10's value), and agree on the sign.", "binding_energy": "The 4 functionals span 0.73 eV (39% of r²SCAN+rVV10's value), and agree on the sign.", "top_over_the_free_atom": "The 4 functionals span 1.32 eV (155% of r²SCAN+rVV10's value), and agree on the sign."}, "rates": {"about": "log₁₀ of the passages a second of an atom at the upper landing, by Arrhenius's law with an assumed, and not calculated, attempt frequency of 10¹³ per second. It leaves out getting away on the far side, and the atom's leaving by easier ways.", "at_100_C": {"r²SCAN+rVV10": -24.0, "HSE06+rVV10": -20.4, "rev-vdW-DF2": -28.7, "RPBE": -28.3, "spread_in_decades": 8.4}, "at_400_C": {"r²SCAN+rVV10": -7.5, "HSE06+rVV10": -5.5, "rev-vdW-DF2": -10.1, "RPBE": -9.9, "spread_in_decades": 4.6}}, "landing_from_above": {"height_A": 3.25, "nearest_neighbours_A": {"S": [2.57, 2.57, 2.57], "Mo": [3.25]}, "guest_hirshfeld_moment_muB": 0.01, "guest_bader_charge_e": 1.02, "largest_move_of_a_sheet_atom_A": 0.04, "cell_moment_muB": {"r²SCAN+rVV10": 1.0, "HSE06+rVV10": 1.0, "rev-vdW-DF2": 1.0, "RPBE": 1.0}, "about_the_moments": "On the finer k-mesh r²SCAN+rVV10 gives the cell 0.56 μB, so these moments, and the splitting of any levels, come partly from the coarser one.", "highest_filled_and_lowest_empty_level_from_the_upper_vacuum_eV": {"r²SCAN+rVV10": [-4.62, -4.54], "HSE06+rVV10": [-4.74, -4.43]}}, "top_of_the_path": {"height_A": 0.95, "nearest_neighbours_A": {"S": [2.1, 2.3, 2.41, 2.41], "Mo": [2.44]}, "guest_hirshfeld_moment_muB": 0.05, "guest_bader_charge_e": 2.3, "sheet_bonds_opened": ["Mo–S from 2.42 to 4.54 Å", "Mo–S from 2.42 to 3.11 Å"], "sheet_bonds_made": ["Mo–S from 4.04 to 2.65 Å", "Mo–S from 4.04 to 2.63 Å"], "largest_move_of_a_sheet_atom_A": 1.42, "cell_moment_muB": {"r²SCAN+rVV10": 1.0, "HSE06+rVV10": 1.0, "rev-vdW-DF2": 1.0, "RPBE": 1.0}, "highest_filled_and_lowest_empty_level_from_the_upper_vacuum_eV": {"r²SCAN+rVV10": [-5.41, -4.87], "HSE06+rVV10": [-5.77, -4.74]}, "energy_of_bending_the_sheet_alone_eV": 6.0}, "path": {"about": "From above to below, in r²SCAN+rVV10, without the finer mesh. Energies count from the landing from above, and the images' include the smearing's entropy.", "steps": [{"minimum_eV": 0.0, "height_A": 3.25, "nearest_neighbours_A": {"S": [2.57, 2.57, 2.57], "Mo": [3.25]}}, {"hop": "climbed", "top_eV": 2.84, "images_height_A": [3.25, 2.93, 1.94, 1.87, 1.66, 0.95, 0.38, 0.03, -0.0], "images_eV": [0.0, 0.51, 1.59, 1.62, 2.21, 2.84, 2.6, 2.36, 2.35], "images_cell_moment_muB": [1.0, 1.0, 1.0, 1.0, 1.0, 1.0, 1.0, 1.0, 1.0]}, {"minimum_eV": 2.35, "height_A": -0.0, "nearest_neighbours_A": {"S": [2.22, 2.22], "Mo": [2.4, 2.59, 2.89]}}, {"hop": "a copy of another by symmetry", "top_eV": 2.84, "images_height_A": [0.0, -0.03, -0.38, -0.95, -1.66, -1.87, -1.94, -2.93, -3.25], "images_eV": [2.35, 2.36, 2.6, 2.84, 2.21, 1.62, 1.59, 0.51, 0.0], "images_cell_moment_muB": [1.0, 1.0, 1.0, 1.0, 1.0, 1.0, 1.0, 1.0, 1.0]}, {"minimum_eV": 0.0, "height_A": -3.25, "nearest_neighbours_A": {"S": [2.57, 2.57, 2.57], "Mo": [3.25]}}]}, "structures": {"about": "Cartesian positions in Å, from r²SCAN+rVV10, of the guest and of 24 of the sheet's atoms about its way.", "cell": [[14.561, 8.407, 0.0], [-14.561, 8.407, 0.0], [0.0, 0.0, 17.0]], "empty": ["Mo 3.24 1.87 0.00", "Mo 0.00 1.87 0.00", "S 1.62 0.93 1.54", "S 1.62 0.93 -1.54", "S 0.00 3.74 1.54", "S 0.00 3.74 -1.54", "Mo -3.24 -3.74 0.00", "S -1.62 -4.67 1.54", "S -1.62 -4.67 -1.54", "Mo 0.00 -3.74 0.00", "S 1.62 -4.67 1.54", "S 1.62 -4.67 -1.54", "Mo -1.62 -0.93 0.00", "S 0.00 -1.87 1.54", "S 0.00 -1.87 -1.54", "Mo 1.62 -0.93 0.00", "S 3.24 -1.87 1.54", "S 3.24 -1.87 -1.54", "Mo -4.85 -0.93 0.00", "S -3.24 -1.87 1.54", "S -3.24 -1.87 -1.54", "Mo -3.24 1.87 0.00", "S -1.62 0.93 1.54", "S -1.62 0.93 -1.54"], "landing_from_above": ["Al -1.62 -0.93 3.28", "Mo 3.25 1.88 0.00", "Mo 0.03 1.87 0.01", "S 1.65 0.95 1.55", "S 1.63 0.94 -1.53", "S 0.01 3.75 1.53", "S 0.01 3.73 -1.53", "Mo -3.23 -3.76 0.01", "S -1.62 -4.70 1.55", "S -1.62 -4.68 -1.53", "Mo -0.01 -3.76 0.01", "S 1.62 -4.69 1.53", "S 1.61 -4.67 -1.53", "Mo -1.62 -0.93 0.03", "S 0.03 -1.89 1.56", "S 0.00 -1.87 -1.50", "Mo 1.64 -0.91 0.01", "S 3.25 -1.86 1.53", "S 3.23 -1.86 -1.53", "Mo -4.87 -0.91 0.01", "S -3.27 -1.89 1.56", "S -3.23 -1.87 -1.50", "Mo -3.26 1.87 0.01", "S -1.62 0.97 1.56", "S -1.62 0.93 -1.50"], "top_of_the_path": ["Al -1.08 -1.25 1.10", "Mo 3.26 1.85 0.04", "Mo 0.10 1.98 -0.01", "S 1.66 1.02 1.62", "S 1.66 0.85 -1.44", "S 0.02 3.83 1.52", "S 0.07 3.81 -1.56", "Mo -3.28 -3.88 -0.01", "S -1.67 -4.75 1.62", "S -1.53 -4.67 -1.44", "Mo 0.07 -3.84 0.24", "S 1.75 -4.80 1.65", "S 1.62 -4.64 -1.43", "Mo -2.82 -0.24 -0.27", "S 0.49 -2.15 2.17", "S -0.20 -1.75 -0.97", "Mo 1.74 -0.94 0.24", "S 3.41 -1.92 1.65", "S 3.21 -1.89 -1.43", "Mo -5.14 -1.18 -0.14", "S -3.35 -1.95 1.46", "S -3.45 -2.07 -1.70", "Mo -3.16 2.24 -0.14", "S -1.60 1.08 1.46", "S -1.55 1.22 -1.70"]}, "run_times": ["relaxation with r²SCAN+rVV10 in our DFT code (3 atoms): 6 s on 8 vCPUs (AMD EPYC).", "starting structures, relaxed by the learned potential PET-MAD-S 1.6 (81 atoms): 57 s on 4 vCPUs (AMD EPYC).", "r²SCAN+rVV10 relaxations in our DFT code, with searches for lower electronic states, 8 runs (81 to 82 atoms): 127 to 728 s each on 16 vCPUs (AMD EPYC).", "a search for resting places and paths, by the learned potential PET-MAD-S 1.6 (82 atoms): 840 s on 8 vCPUs (Intel Xeon).", "r²SCAN+rVV10 climbing elastic band in our DFT code, with a search for lower electronic states at its top, 2 runs (82 atoms): 1,369 to 1,904 s each on 16 vCPUs (AMD EPYC).", "single points in our DFT code, with searches for lower electronic states, by r²SCAN+rVV10, rev-vdW-DF2, RPBE, 4 runs (1 to 82 atoms): 148 to 2,143 s each on 16 vCPUs (AMD EPYC).", "HSE06+rVV10 single point in our DFT code, started from r²SCAN+rVV10's, with searches for lower electronic states, 4 runs (1 to 82 atoms): 21 to 80 s each on one H200.", "single points in our DFT code, with searches for lower electronic states, by r²SCAN+rVV10 (81 atoms): 243 s on 16 vCPUs (AMD EPYC).", "r²SCAN+rVV10 relaxation of the solid metal in our DFT code (1 atoms): 6 s on 8 vCPUs (AMD EPYC)."]}